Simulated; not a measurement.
{"formula": "La4Ru2Pd", "space_group": "Fdd2", "property": "Bader charges", "method": {"name": "r²SCAN, with Bader's analysis of the density", "program": "our DFT code", "known_error": "In our tests on over 100 crystals, our DFT code's and VASP's mean charges of an element differed by 0.01 e in the median, and by about 0.3 e at most, in perchlorates, where our DFT code's match a calculation with all the electrons."}, "notes": ["A Bader charge is not an oxidation state: in a salt it's usually smaller, and in an alloy it also counts how the atoms share the space.", "Our own script averages the atoms' charges, and gives any maximum of the density on a bond between two like atoms of a non-metal or metalloid to those atoms.", "Electrons between the atoms, as in an electride, count as an atom's unless the density has a maximum there."], "structure": {"cell": {"a": 12.971, "b": 13.01, "c": 8.799}, "sites": [["La", "16b", 0.0747, 0.1175, 0], ["La", "16b", 0.12, 0.1901, 0.5902], ["Ru", "16b", 0.0639, 0.2121, 0.3205], ["Pd", "8a", 0, 0, 0.6536]], "relaxed_in": "r²SCAN", "starting_structure": "a calculated one from the Alexandria database"}, "values": {"mean_charges_e": {"La": 1.15, "Ru": -1.62, "Pd": -1.39}, "mean_basin_volumes_Å3": {"La": 24.0, "Ru": 29.9, "Pd": 29.7}}, "ground_state": {"method": "r²SCAN", "program": "our DFT code", "energy_above_hull_meV_per_atom": 32, "magnetic_order": "none"}, "notes_on_the_results": {"notes": ["The remaining notes are on the crystal's structure and ground state.", "The crystal's relaxation began in space group Cc with 14 atoms in the primitive cell, and ended within 0.03 Å of the higher symmetry of space group Fdd2."]}, "run_times": {"this_property": ["Our DFT code, r²SCAN single point with Bader charges (14 atoms, 256 k-points): 41 s on 16 vCPUs (AMD EPYC)."]}}